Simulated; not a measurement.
{"formula": "LiBiCu2F8", "space_group": "I422", "property": "magnetic ground state among collinear orders", "method": {"name": "r²SCAN+U (U = 3 eV on Cu)", "program": "dft", "known_error": "It can choose the wrong order, or give one to a crystal that really has none, and on three antiferromagnets of divalent Cu in our tests, r²SCAN with a U made the strongest coupling 1.3 to 1.9 times the measured one. Its competing phases and elements may have used any of our builds. Put on one zero, their energies agreed within 0.13 meV per atom in nine of ten, but about one magnetic run in fifty ended in another state."}, "notes": ["The moments are spins alone, and a site's is that within a sphere whose radius is about 0.4 of its atom's shortest bond.", "The values with spin–orbit coupling rest on a further run, with no atom moved and the spins started along c. All the others leave it out.", "In our tests on five chlorides and bromides, the gap in r²SCAN with a U was up to 1.5 eV too narrow. We have tested no fluoride, whose gap may be several eV too narrow.", "Where Cu is beyond divalent, the gap and the moments can be false: r²SCAN with a U gave both to LaCuO₃, whose films are paramagnetic metals (Wang et al., arXiv:2504.07369, 2025)."], "caution": "Some of these results are doubtful; see the notes after them.", "values": {"magnetic_order": "antiferromagnetic", "kind_of_order_is_decided_in_this_method": true, "net_moment_μB_per_formula_unit": 0.0, "site_moments_μB": {"Cu": [0.79, -0.79], "F": [0.05, -0.05]}, "with_spin_orbit": {"sizes_of_spin_moments_μB": {"Cu": 0.79}}, "without_it_on_the_same_k_points": {"sizes_of_spin_moments_μB": {"Cu": 0.79}}, "list_of_orders": [{"order": "the ground state's order (spins opposed in none of the Cu–Cu pairs at 3.76 Å and all at 5.17 Å)", "energy_meV_per_magnetic_atom": -1.1}, {"order": "spins opposed in all of the Cu–Cu pairs at 3.76 Å and none at 5.17 Å", "energy_meV_per_magnetic_atom": -0.8}, {"order": "spins opposed in half of the Cu–Cu pairs at 3.76 Å and all at 5.17 Å", "energy_meV_per_magnetic_atom": -0.6}, {"order": "spins opposed in half of the Cu–Cu pairs at 3.76 Å and half at 5.17 Å", "energy_meV_per_magnetic_atom": -0.5}, {"order": "parallel spins", "energy_meV_per_magnetic_atom": 0}]}, "structure": {"cell": {"a": 5.32, "c": 10.34}, "sites": [["Li", "2a", 0, 0, 0], ["Bi", "2b", 0, 0, 0.5], ["Cu", "4d", 0, 0.5, 0.25], ["F", "16k", 0.1785, 0.3139, 0.8772]], "relaxed_in": "r²SCAN+U (U = 3 eV on Cu)", "starting_structure": "a calculated one, made by putting other elements into a structure from the Materials Project or the Crystallography Open Database and relaxing it with the learned potential PET-OMat"}, "ground_state": {"method": "r²SCAN+U", "program": "dft", "energy_above_hull_meV_per_atom": 31}, "notes_on_the_results": {"notes": ["By their coarse meshes of k-points, the list's energies can be several meV off.", "Spins are parallel out to 3.76 Å, and opposed in all of the Cu–Cu pairs at 5.17 Å and in none at 5.32 Å. The spins form alternating (001) layers, 5.2 Å apart.", "This is the lowest state found from nine collinear starts. The list's distances and energies, per Cu, are from rougher runs with fewer k-points, on the structure relaxed from parallel spins. With the full k-points, and relaxed only where that promised a gain, this state lies 1.1 meV per Cu below parallel spins. Relaxing this order promised next to no gain, so its structure is the one to which the parallel start relaxed. The list leaves out further states, from −0.4 up.", "The electrons with a U may settle in several states, and this is the lowest that a search found in this cell."]}}